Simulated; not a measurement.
{"formula": "V3Fe5", "space_group": "Im-3m", "property": "plasma frequency and Fermi velocity", "method": {"name": "r²SCAN", "program": "The DFT code and BoltzTraP2 26.3.1", "known_error": "In our tests on 28 metals, its plasma frequencies missed the measured ones by 13% in the median and were mostly too high, most of all in the magnets Fe and FeSn, at 1.7 and 2.6 times the measured."}, "notes": ["BoltzTraP2 interpolated the bands from 84 irreducible k-points. The sums over the Fermi surface are at 300 K, without spin–orbit coupling. The plasma frequency is Drude's, unscreened. All electrons are taken to have one mean free path λ, which isn't calculated. Correlations that make electrons heavier are left out.", "These are the figures of the magnetic order that is given, and can change much with that order.", "The remaining notes are on the crystal's structure and ground state.", "r²SCAN puts the magnetic metals Cr, Fe and Co too low in energy beside many of their compounds, so one that has been made can seem unstable, most of all where that element is among its competing phases.", "r²SCAN can give a metal moments that are too large, or that the real one lacks, and can choose the wrong order."], "caution": "The crystal's structure or ground state is in some doubt; see the notes after the results.", "values": {"plasma_frequency_eV": 3.92, "rms_fermi_velocity_1e5_m_per_s": 3.36, "resistivity_times_mean_free_path_1e-16_ohm_m2": 11.2, "spin_polarisation_of_current_percent": 50}, "structure": {"cell": {"a": 5.799}, "sites": [["V", "6b", 0, 0.5, 0.5], ["Fe", "2a", 0, 0, 0], ["Fe", "8c", 0.25, 0.25, 0.25]], "relaxed_in": "r²SCAN", "starting_structure": "a calculated one from the Alexandria database"}, "ground_state": {"method": "r²SCAN", "program": "dft", "energy_above_hull_meV_per_atom": 61, "magnetic_order": "ferrimagnetic"}, "notes_on_the_results": {"notes": ["The mean plasma frequency is 3.40 eV for the majority spin and 1.96 eV for the minority spin, which add in squares. In these sums the two spins have 0.47 and 0.17 states per eV and atom, with root-mean-square velocities of 3.39 and 3.26 × 10⁵ m/s. With one relaxation time, the current's spin polarisation is 50%, in favour of the majority spin.", "The remaining notes are on the crystal's structure and ground state.", "Another structure of this formula, one from Alexandria in space group Cmmm, lies 14 meV per atom below the crystal."]}, "run_times": {"this_property": ["r²SCAN single point with band energies, 2 runs (8 atoms, 10×10×10 k-mesh, spin-polarised): 25 s (bands at 84 k-points) and 27 s (bands at 35 k-points) on 4 vCPUs.", "r²SCAN single point with band energies (8 atoms, 10×10×10 k-mesh, bands at 320 k-points, spin-polarised): 18 s on 16 vCPUs (AMD EPYC).", "BoltzTraP2, band interpolation and Boltzmann transport, 2 runs (8 atoms): 14 s (24 bands, 84 irreducible k-points) and 15 s (22 bands, 35 irreducible k-points) on 4 vCPUs (AMD EPYC).", "Together these used 10 vCPU-minutes."]}}